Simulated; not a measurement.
{"formula": "MnRuSi", "space_group": "Pnma", "property": "relaxed structure and formation energy", "method": {"name": "r²SCAN", "program": "dft", "known_error": "On magnetic metals in our tests, it missed measured formation enthalpies by 0.08 eV per atom and volumes by 2% on average. Its competing phases and elements may have used any of our builds. Put on one zero, their energies agreed within 0.13 meV per atom in nine of ten, but about one magnetic run in fifty ended in another state."}, "notes": ["A learned potential took the relaxation's first steps, and DFT finished it. No distortion of lower symmetry was looked for, except any that an order of spins or orbitals brings, so the crystal may be unstable against one.", "The hull is built from a list of measured and predicted phases of these elements, in the same method. Most of those were relaxed by a learned potential and then loosely by DFT, which in a few left the potential's cell as it was.", "In our tests the cohesive energies of 22 transition metals missed by 0.4 eV per atom on average, and a compound carries its elements' errors in proportion.", "The states at the Fermi level are averaged over about 0.1 eV.", "The formation energy is relative to antiferromagnetic δ-Mn (lower in r²SCAN than its usual form), hcp Ru and diamond Si.", "Our list of phases has no other structure of this formula, so none was compared.", "r²SCAN can give a metal moments that are too large, or that the real one lacks, and can choose the wrong order.", "r²SCAN's large moments on Mn made several metals' volumes over 5% too large in our tests."], "caution": "Some of these results are doubtful; see the notes after them.", "structure": {"cell": {"a": 6.189, "b": 3.89, "c": 6.983}, "sites": [["Mn", "4c", 0.0217, 0.25, 0.1822], ["Ru", "4c", 0.1619, 0.25, 0.562], ["Si", "4c", 0.2813, 0.25, 0.8816]], "relaxed_in": "r²SCAN", "before_relaxation": {"source": "a calculated one from the Alexandria database", "space_group": "Pnma", "cell": {"a": 5.038, "b": 4.004, "c": 7.57}, "sites": [["Mn", "4c", 0.0394, 0.25, 0.2314], ["Ru", "4c", 0.2, 0.25, 0.5639], ["Si", "4c", 0.2077, 0.25, 0.8925]]}}, "values": {"formation_energy_eV_per_atom": -0.531, "energy_above_hull_meV_per_atom": 0, "cohesive_energy_eV_per_atom": 5.26, "band_gap_eV": 0.0, "states_at_fermi_level_per_eV_per_atom": 0.41, "unenhanced_sommerfeld_coefficient_mJ_per_K2_per_mol_of_atoms": 0.97, "density_g_per_cm3": 7.27, "volume_Å3_per_atom": 14.01, "magnetic_order": "antiferromagnetic", "kind_of_order_is_decided_in_this_method": true, "net_moment_μB_per_formula_unit": 0.0, "dimensions_of_bonding": 3, "is_polar": false, "nearest_neighbours_Å": {"Ru–Si": 2.34, "Mn–Si": 2.64}, "neighbours": {"Mn": "5 Si (1 at 2.64, 2 at 2.68 and 2 at 2.74 Å), 6 Ru at 2.79 to 2.88 Å and 4 Mn (2 at 3.21 and 2 at 3.24 Å)", "Ru": "4 Si (2 at 2.34, 1 at 2.35 and 1 at 2.39 Å), 6 Mn at 2.79 to 2.88 Å and 2 Ru at 2.92 Å [distorted cuboctahedron]", "Si": "4 Ru (2 at 2.34, 1 at 2.35 and 1 at 2.39 Å) and 5 Mn (1 at 2.64, 2 at 2.68 and 2 at 2.74 Å)"}, "shortest_distances_of_other_pairs_Å": {"Si–Si": 3.6}, "lowest_mixture_of_other_formulas": [{"formula": "Mn5Si3", "space_group": "P6_3/mcm", "share_of_atoms": 0.333, "formation_energy_eV_per_atom": -0.378, "structure_is_from": "the Materials Project"}, {"formula": "MnRu4Si3", "space_group": "Im-3m", "share_of_atoms": 0.333, "formation_energy_eV_per_atom": -0.624, "structure_is_from": "our own calculations"}, {"formula": "Ru2MnSi", "space_group": "Fm-3m", "share_of_atoms": 0.333, "formation_energy_eV_per_atom": -0.57, "structure_is_from": "the Materials Project"}], "energy_above_that_mixture_meV_per_atom": -7}, "notes_on_the_results": {"notes": ["The crystal's relaxation moved far from the starting structure.", "The relaxed crystal is itself among the listed phases, one from our own calculations."]}, "run_times": {"relaxation_and_ground_state": ["The learned potential PET-OMat, first guess at the structure, which DFT may not use (12 atoms): 11 s on 4 vCPUs (AMD EPYC).", "r²SCAN single point, 17 runs (12 atoms, spin-polarised): from 11 s (48 k-points) to 27 s (210 k-points, light settings) on 4 vCPUs (AMD EPYC), summing to 5.7 min.", "r²SCAN single point, 24 runs (spin-polarised): from 8 s (12 atoms, 270 k-points, light settings) to 63 s (24 atoms, 264 k-points) on 16 vCPUs (AMD EPYC), summing to 7.5 min.", "r²SCAN relaxation, 9 runs (spin-polarised): from 17 s (12 atoms, 240 k-points, 6 steps) to 53 s (24 atoms, 128 k-points, 10 steps) on 16 vCPUs (AMD EPYC), summing to 4.8 min.", "r²SCAN single point with band energies (12 atoms, 540 k-points, bands at 246 k-points, spin-polarised): 36 s on 16 vCPUs (AMD EPYC).", "Together these used 3.8 vCPU-hours."]}}